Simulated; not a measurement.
{"formula": "CuMnSnSe4", "space_group": "Imma", "property": "band gap", "method": {"name": "HSE06, without phonons or spin–orbit coupling", "program": "dft", "known_error": "In our tests HSE06 left no gap in two magnets that are measured to have one of about 1 eV or more."}, "notes": ["The calculation keeps the crystal's symmetry, so it could miss a gap that needs orbitals or charges to order, or atoms to pair.", "The remaining notes are on the crystal's structure and ground state.", "Without a U, r²SCAN can turn an insulating sulfide or selenide with moments into a metal, as r²SCAN did GaV₄S₈ in our tests, though most such metals had no gap in HSE06 either.", "r²SCAN can give a metal moments that are too large, or that the real one lacks, and can choose the wrong order."], "values": {"band_gap_eV": 0.0}, "structure": {"cell": {"a": 7.594, "b": 7.736, "c": 10.722}, "sites": [["Cu", "4e", 0, 0.25, 0.6361], ["Mn", "4c", 0.25, 0.25, 0.25], ["Sn", "4a", 0, 0, 0], ["Se", "8h", 0, 0.0165, 0.2508], ["Se", "8i", 0.2482, 0.25, 0.4929]], "relaxed_in": "r²SCAN", "starting_structure": "a calculated one from the Alexandria database"}, "ground_state": {"method": "r²SCAN", "program": "dft", "energy_above_hull_meV_per_atom": 9, "band_gap_eV": 0.0, "band_gap_with_spin_orbit_eV": 0.0, "magnetic_order": "ferromagnetic"}, "notes_on_the_results": {"notes": ["It isn't counted as a half-metal in HSE06: the minority spin has a gap of 0.42 eV, but the Fermi level lies at or beyond its upper edge."]}, "run_times": {"this_property": ["HSE06 single point with band energies (14 atoms, 48 k-points, bands at 8 k-points, spin-polarised): 9.2 min on 16 vCPUs (AMD EPYC).", "HSE06 single point with band energies (14 atoms, 48 k-points, bands at 8 k-points, spin-polarised): 5.7 min on 32 vCPUs (AMD EPYC).", "PBEsol+U single point, 2 runs (14 atoms, 2×2×2 k-mesh, spin-polarised): 11 s each on 4 vCPUs (AMD EPYC).", "PBEsol+U search for the lowest filling of the orbitals (14 atoms, 2×2×2 k-mesh, spin-polarised, light settings): 11 s on 4 vCPUs (AMD EPYC).", "Together these used 5.5 vCPU-hours."]}}